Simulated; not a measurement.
{"formula": "Sr2PaNpO8", "space_group": "P2/m", "property": "effective masses", "method": {"name": "r²SCAN without spin–orbit coupling or phonons, as the bare bands' conductivity masses, averaged over each edge's carriers at 300 K", "program": "The DFT code and BoltzTraP2 26.3.1"}, "notes": ["A carrier's mass is the harmonic mean over directions.", "The distance to the next band is the least at one k-point, among the states within 0.1 eV of the edge.", "Values are capped at 50 mₑ. A heavier mass is only rough, and the interpolation's noise can make it far too light.", "In reality an actinide's 5f bands are much changed by spin–orbit coupling and by correlation, which are left out, so the figures for any edge that is made of them are only a rough guide.", "Coordinates of k are in the reciprocal axes of the conventional cell.", "The remaining notes are on the crystal's structure and ground state.", "Few compounds of Pa have been made, so a missing competing phase is likelier than usual.", "Where empty 5f levels set the gap, that in r²SCAN can be far narrower than a hybrid functional's, and we haven't tested it against measurement.", "With spin–orbit coupling a gap in r²SCAN is usually too narrow, so it needn't be nearer the real one than the gap without."], "caution": "Some of these results are doubtful; see the notes after them.", "structure": {"cell": {"a": 3.99, "b": 7.462, "c": 5.738, "beta": 96.78}, "sites": [["Sr", "2i", 0, 0.2521, 0], ["Pa", "1g", 0.5, 0, 0.5], ["Np", "1h", 0.5, 0.5, 0.5], ["O", "2m", 0.0578, 0, 0.2784], ["O", "2n", 0.0874, 0.5, 0.295], ["O", "4o", 0.4405, 0.2696, 0.7102]], "relaxed_in": "r²SCAN", "starting_structure": "a calculated one from the Alexandria database"}, "values": {"electron_mass_mₑ": 6.4, "electron_masses_by_direction_mₑ": {"along a": 2.2, "normal to the ab plane": "over 50", "along b": "over 50"}, "electron_density_of_states_mass_mₑ": 11, "effective_density_of_conduction_states_at_300_K_per_cm3": 9.7e+20, "conduction_bottom_at": "zone-boundary point k = (0.5, 0, 0)", "distance_to_the_next_conduction_band_eV": 0.42, "hole_mass_mₑ": 3.3, "hole_masses_by_direction_mₑ": {"normal to the bc plane": 1.7, "along b": 5.8, "along c": 6.1}, "hole_density_of_states_mass_mₑ": 4.1, "effective_density_of_valence_states_at_300_K_per_cm3": 2.1e+20, "valence_top_at": "zone-boundary point k = (0.5, 0, −0.5)", "distance_to_the_next_valence_band_eV": 0.05}, "ground_state": {"method": "r²SCAN", "program": "dft", "energy_above_hull_meV_per_atom": 105, "magnetic_order": "none"}, "notes_on_the_results": {"notes": ["Electrons, whose edge lies at the zone-boundary point k = (0.5, 0, 0): 2.17 mₑ along a, 130 normal to the ab plane and 560 along b, with a harmonic mean of 6.39. Their density-of-states mass, with all bands and valleys, is 11.5 mₑ. At the edge's own wavevector, the next band lies 0.60 eV higher. Among the states within 0.1 eV of the edge, that vertical distance falls to about 0.42 eV.", "The gap of these bands, 1.23 eV, is well under HSE06's with spin–orbit coupling, 2.35, so their edges may be other states than the real ones, or have other shapes."], "on_the_method": {"known_error": "We have no test on bands as narrow as its electrons' and holes', whose masses depend strongly on the functional, and whose real carriers often hop as small polarons."}}, "run_times": {"this_property": ["r²SCAN single point with band energies, 5 runs (12 atoms, 63 k-points): from 10 s (bands at 320 k-points) to 33 s (bands at 289 k-points) on 16 vCPUs, summing to 1.7 min.", "BoltzTraP2, band interpolation and Boltzmann transport (12 atoms, 6 bands, 572 irreducible k-points): 8 s on 4 vCPUs (Intel Xeon).", "Together these used 27 vCPU-minutes."]}}